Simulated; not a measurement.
{"material": "amorphous Ga₀.₆Ta₀.₄O₁.₉ on monolayer MoSe₂", "family": "amorphous insulators on monolayer channels", "design": {"channel": "MoSe2", "host": "Ga", "guest": "Ta", "share": 0.4, "nitrogen": 0}, "what": "one periodic stack of amorphous Ga₀.₆Ta₀.₄O₁.₉ and monolayer MoSe₂, with two interfaces", "formula": "Ga26Mo12Ta18H8O88Se24", "method": "A stack is periodic, with one perfect trigonal prismatic sheet of 12 formula units between the two faces of a film of the insulator. The film was melted and quenched alone by the learned potential PET-MAD, with every mass set to 25 u, and four hydrogens on each face, which extra anions balance (two H₂O in an oxide). Restraints kept it within 21 Å, the anions apart, and each hydrogen on an anion near its face. That potential, with D3's dispersion, laid the sheet on the film and set the stack's height. Then r²SCAN+rVV10 relaxed its atoms for up to about eight steps at Γ, and r²SCAN at one other k-point lined up the sheet and the film's middle by the potentials at their atoms. The insulator's edges are medians over 6 cells of the glass alone, which PET-MAD quenched and r²SCAN relaxed. They are from PBE0 with 1/ε∞ of exact exchange, in one snapshot of PET-MAD's zero-point and 300 K vibrations. The sheet is cut from the 2H crystal, as r²SCAN+rVV10 relaxes that. Its edges are the free sheet's in HSE06, each moved as spin–orbit coupling moves r²SCAN's. The code is our DFT code, but for the crystal, the spin–orbit shifts and the glass's ε∞, which are VASP's.", "check_against_measurements": {"summary": "This method failed its check, against 20 barriers for holes by photoemission on MoS₂ and WS₂ of one or more layers. A change of insulator was 1.31 eV off (root mean square), where 0.5 was allowed and predicting no change gives 1.28. The values were 1.0 eV off, and the worst, one each of TiO₂ and ZnO, 2.5 eV. Three changes of channel on silica were 0.95 eV off, against 0.57. Six conduction edges by internal photoemission were from 0.4 eV too low to 1.4 eV too high. These figures are from before hydrogen was tethered to the anions in the melt. The channel's gap, which the barrier for electrons subtracts, is unchecked, as are the density, the permittivity and the bonds.", "properties": {}}, "caveats": ["The barriers rest on the dipoles of the film's faces, which the potential and the assumed amount of hydrogen set, and the standard errors leave that out. The potential feels no long-range field, and nothing keeps a film unpolarised. So a stack's barriers are for the film's middle, between faces whose own can differ by 2 eV. An insulator that is grown on a sheet may meet it quite differently, and its screening of the sheet's gap isn't included.", "A stack has a gap if r²SCAN gives it over 0.3 eV at its one k-point. The others are averaged in, and the mean is unsound if they are the majority.", "By our own rule, a cell is partly crystallised if its cations' strongest Bragg peak is over half a perfect crystal's. Glassy ones have 0.15 to 0.4 of it, and some lie between.", "The hybrid's gaps of these glasses can miss those of real films by about 2 eV either way. Silica's is 9.9 eV against a measured 8.9 (Afanas'ev and Stesmans, 2000).", "The quick quench leaves defects in some films, such as molecules of water, or silicon with under four anions."], "this_stack": {"electron_barrier_ev": 0.887, "hole_barrier_ev": 3.207, "r2scan_gap_at_one_k_point_ev": 1.997}, "mean_of_all_stacks": {"electron_barrier_ev": 0.911, "hole_barrier_ev": 3.182, "percent_with_a_gap": 100.0}, "partly_crystallised": false, "strongest_bragg_peak_of_the_cations": 0.252, "closest_pair_across_without_hydrogen": {"atoms": "Se–O", "angstrom": 3.06}, "hydrogens_on_no_anion": 0, "oxygens_with_two_or_more_hydrogens": 2, "quench_ps": 15.3, "structure_from_learned_potential": {"lattice_angstrom": [[11.46, 0.0, 0.0], [-5.73, 9.924, 0.0], [0.0, 0.0, 25.316]], "sites_fractional": [["Mo", 0.1726, 0.6616, 0.0698], ["Se", 0.8398, 0.3302, 0.0041], ["Se", 0.8388, 0.3284, 0.1352], ["Mo", 0.34, 0.995, 0.0696], ["Se", 0.0059, 0.661, 0.0044], ["Se", 0.006, 0.6621, 0.1353], ["Mo", 0.1731, 0.1626, 0.0695], ["Se", 0.8386, 0.8264, 0.0042], ["Se", 0.8394, 0.8291, 0.1347], ["Mo", 0.3402, 0.4945, 0.071], ["Se", 0.0067, 0.1635, 0.0039], ["Se", 0.0057, 0.1617, 0.1346], ["Mo", 0.5065, 0.828, 0.0688], ["Se", 0.1752, 0.4956, 0.0061], ["Se", 0.1718, 0.4949, 0.1356], ["Mo", 0.5057, 0.3279, 0.0707], ["Se", 0.1734, 0.9951, 0.0043], ["Se", 0.1722, 0.9958, 0.1341], ["Mo", 0.6718, 0.6603, 0.07], ["Se", 0.3407, 0.3293, 0.0049], ["Se", 0.3383, 0.3271, 0.136], ["Mo", 0.8397, 0.9954, 0.0689], ["Se", 0.5052, 0.6593, 0.0044], ["Se", 0.5068, 0.6632, 0.1355], ["Mo", 0.6731, 0.1625, 0.0694], ["Se", 0.3388, 0.8279, 0.0038], ["Se", 0.341, 0.8275, 0.1339], ["Mo", 0.8388, 0.495, 0.0699], ["Se", 0.5062, 0.1627, 0.0045], ["Se", 0.5063, 0.1607, 0.1354], ["Mo", 0.0062, 0.8279, 0.0695], ["Se", 0.6711, 0.4933, 0.005], ["Se", 0.6723, 0.4949, 0.1359], ["Mo", 0.0057, 0.3289, 0.0699], ["Se", 0.673, 0.9959, 0.0036], ["Se", 0.6729, 0.9951, 0.1334], ["O", 0.7378, 0.2004, 0.2746], ["Ta", 0.6731, 0.3113, 0.795], ["O", 0.9912, 0.3543, 0.3925], ["O", 0.9583, 0.0268, 0.3822], ["Ta", 0.656, 0.5769, 0.5218], ["Ta", 0.951, 0.9052, 0.6786], ["O", 0.5762, 0.4091, 0.6696], ["O", 0.7755, 0.0951, 0.3542], ["O", 0.2382, 0.8899, 0.3353], ["O", 0.7317, 0.167, 0.6341], ["O", 0.448, 0.5796, 0.6315], ["O", 0.3182, 0.8394, 0.4452], ["O", 0.3377, 0.2705, 0.62], ["O", 0.9944, 0.8863, 0.5931], ["O", 0.7325, 0.4942, 0.7924], ["Ta", 0.1527, 0.7999, 0.7684], ["O", 0.2885, 0.427, 0.5426], ["O", 0.0182, 0.3706, 0.5977], ["Ga", 0.4769, 0.7102, 0.5825], ["O", 0.2668, 0.9658, 0.8052], ["O", 0.2932, 0.2919, 0.4633], ["O", 0.7737, 0.7923, 0.4136], ["O", 0.2624, 0.3493, 0.7069], ["Ga", 0.6233, 0.3605, 0.3378], ["Ta", 0.4326, 0.4417, 0.6728], ["Ta", 0.3213, 0.0203, 0.4886], ["Ga", 0.0684, 0.1375, 0.328], ["Ga", 0.7955, 0.1336, 0.4867], ["O", 0.8125, 0.4164, 0.6543], ["Ga", 0.1441, 0.4026, 0.7207], ["O", 0.5015, 0.7778, 0.4024], ["Ta", 0.9534, 0.9695, 0.8001], ["O", 0.4992, 0.5479, 0.7397], ["Ta", 0.3566, 0.3795, 0.4002], ["Ga", 0.8933, 0.5952, 0.6659], ["O", 0.6499, 0.2382, 0.7296], ["O", 0.4133, 0.7143, 0.5141], ["Ga", 0.6268, 0.2797, 0.6611], ["O", 0.8505, 0.8002, 0.8306], ["O", 0.9879, 0.7636, 0.396], ["O", 0.1185, 0.6739, 0.8199], ["Ga", 0.7644, 0.621, 0.8457], ["Ta", 0.3334, 0.2794, 0.5433], ["O", 0.8703, 0.9557, 0.7328], ["O", 0.7228, 0.2426, 0.4938], ["O", 0.2895, 0.5122, 0.4176], ["Ta", 0.9662, 0.0177, 0.5577], ["O", 0.0723, 0.4881, 0.8993], ["O", 0.9992, 0.2388, 0.2963], ["O", 0.2309, 0.2706, 0.3532], ["Ga", 0.9839, 0.91, 0.4248], ["Ga", 0.161, 0.5436, 0.8377], ["Ga", 0.4391, 0.6519, 0.454], ["O", 0.2713, 0.9117, 0.6387], ["O", 0.9889, 0.7289, 0.285], ["O", 0.5756, 0.3195, 0.2713], ["Ga", 0.7265, 0.015, 0.6136], ["O", 0.0959, 0.6285, 0.3839], ["O", 0.1344, 0.5379, 0.4961], ["O", 0.2411, 0.0793, 0.5416], ["O", 0.1878, 0.5509, 0.6819], ["O", 0.5904, 0.5881, 0.8551], ["O", 0.8102, 0.288, 0.8215], ["O", 0.3599, 0.3327, 0.8192], ["O", 0.25, 0.8939, 0.2376], ["O", 0.7072, 0.294, 0.3825], ["O", 0.8403, 0.7168, 0.6706], ["O", 0.1088, 0.1962, 0.5586], ["O", 0.1271, 0.0406, 0.6696], ["Ga", 0.1235, 0.5064, 0.4218], ["O", 0.3423, 0.696, 0.2994], ["O", 0.1461, 0.8051, 0.5144], ["O", 0.8981, 0.0946, 0.8183], ["O", 0.8075, 0.0424, 0.546], ["O", 0.0287, 0.867, 0.75], ["Ga", 0.7599, 0.9371, 0.3866], ["Ga", 0.1785, 0.8214, 0.4022], ["O", 0.5079, 0.9409, 0.2407], ["Ta", 0.9398, 0.6184, 0.3419], ["O", 0.1828, 0.9796, 0.4348], ["O", 0.629, 0.7118, 0.5498], ["O", 0.0403, 0.6628, 0.7118], ["O", 0.5476, 0.8881, 0.6133], ["Ga", 0.5053, 0.9444, 0.4146], ["O", 0.524, 0.4274, 0.5552], ["Ta", 0.1027, 0.3742, 0.536], ["O", 0.4995, 0.5569, 0.3532], ["Ga", 0.6587, 0.6209, 0.3933], ["O", 0.4784, 0.0866, 0.4361], ["O", 0.6593, 0.8527, 0.3187], ["O", 0.8304, 0.634, 0.5443], ["O", 0.497, 0.3332, 0.3904], ["O", 0.1402, 0.1043, 0.7989], ["O", 0.8656, 0.9842, 0.6307], ["O", 0.7474, 0.551, 0.3534], ["O", 0.8214, 0.0297, 0.2449], ["O", 0.0347, 0.6568, 0.6142], ["O", 0.0996, 0.3972, 0.7921], ["O", 0.5024, 0.2108, 0.8267], ["Ga", 0.4369, 0.9669, 0.606], ["O", 0.0125, 0.9994, 0.8885], ["Ga", 0.926, 0.2477, 0.7876], ["Ga", 0.1304, 0.9085, 0.2845], ["O", 0.2881, 0.8054, 0.7251], ["O", 0.9053, 0.4554, 0.3111], ["Ta", 0.6186, 0.283, 0.4508], ["O", 0.3397, 0.5917, 0.8295], ["O", 0.954, 0.9449, 0.4927], ["O", 0.5413, 0.5667, 0.455], ["O", 0.8325, 0.5768, 0.9011], ["O", 0.6845, 0.9949, 0.443], ["O", 0.4533, 0.2214, 0.4999], ["O", 0.5084, 0.9763, 0.3405], ["Ta", 0.6481, 0.0131, 0.2882], ["O", 0.9791, 0.2558, 0.4875], ["O", 0.2923, 0.7103, 0.5951], ["Ta", 0.3246, 0.1523, 0.7928], ["Ga", 0.0068, 0.7489, 0.5599], ["Ga", 0.304, 0.0984, 0.6536], ["O", 0.9589, 0.278, 0.7121], ["O", 0.3661, 0.1671, 0.7233], ["Ta", 0.1968, 0.7091, 0.6591], ["Ta", 0.8813, 0.2802, 0.3336], ["O", 0.4813, 0.1396, 0.6277], ["O", 0.6888, 0.4677, 0.465], ["Ga", 0.2656, 0.7399, 0.5205], ["Ga", 0.356, 0.8592, 0.2906], ["Ga", 0.4819, 0.7052, 0.3337], ["O", 0.4055, 0.9502, 0.5348], ["Ta", 0.4454, 0.5174, 0.8103], ["O", 0.0778, 0.0288, 0.2783], ["Ga", 0.8933, 0.3106, 0.651], ["H", 0.8499, 0.9639, 0.25], ["H", 0.628, 0.2798, 0.2585], ["H", 0.3087, 0.968, 0.215], ["H", 0.9011, 0.1193, 0.2552], ["H", 0.9043, 0.5599, 0.8916], ["H", 0.06, 0.4022, 0.9099], ["H", 0.9437, 0.9279, 0.9098], ["H", 0.0235, 0.083, 0.9024]]}, "structure_after_r2scan": {"lattice_angstrom": [[11.46, 0.0, 0.0], [-5.73, 9.924, 0.0], [0.0, 0.0, 25.316]], "sites_fractional": [["Mo", 0.1864, 0.6408, 0.0621], ["Se", 0.8523, 0.3074, 0.997], ["Se", 0.8541, 0.308, 0.1279], ["Mo", 0.3539, 0.9739, 0.0623], ["Se", 0.0203, 0.642, 0.9968], ["Se", 0.0203, 0.641, 0.1283], ["Mo", 0.1876, 0.142, 0.062], ["Se", 0.8532, 0.8074, 0.997], ["Se", 0.8528, 0.8079, 0.1279], ["Mo", 0.3539, 0.4742, 0.0626], ["Se", 0.0206, 0.1415, 0.9962], ["Se", 0.0204, 0.1416, 0.1275], ["Mo", 0.5198, 0.8069, 0.0616], ["Se", 0.1886, 0.4751, 0.9968], ["Se", 0.1865, 0.4743, 0.128], ["Mo", 0.5203, 0.3073, 0.0626], ["Se", 0.1874, 0.974, 0.9968], ["Se", 0.1867, 0.9755, 0.1274], ["Mo", 0.6861, 0.6404, 0.0622], ["Se", 0.3547, 0.3084, 0.9965], ["Se", 0.3536, 0.3074, 0.1283], ["Mo", 0.8533, 0.9747, 0.0619], ["Se", 0.5195, 0.6398, 0.9963], ["Se", 0.5204, 0.6415, 0.128], ["Mo", 0.6866, 0.1404, 0.0624], ["Se", 0.3528, 0.8072, 0.9961], ["Se", 0.3539, 0.8062, 0.1274], ["Mo", 0.8537, 0.4751, 0.0622], ["Se", 0.5203, 0.1408, 0.9968], ["Se", 0.5203, 0.1405, 0.1284], ["Mo", 0.02, 0.8074, 0.0626], ["Se", 0.6862, 0.4737, 0.9966], ["Se", 0.687, 0.4747, 0.1281], ["Mo", 0.0206, 0.3082, 0.062], ["Se", 0.6865, 0.9743, 0.9962], ["Se", 0.6857, 0.9729, 0.1272], ["O", 0.757, 0.2035, 0.2723], ["Ta", 0.6572, 0.3229, 0.7955], ["O", 0.0087, 0.3527, 0.3891], ["O", 0.9648, 0.0279, 0.3819], ["Ta", 0.6501, 0.5885, 0.5298], ["Ta", 0.946, 0.9096, 0.6798], ["O", 0.5654, 0.4298, 0.6737], ["O", 0.7935, 0.1069, 0.3533], ["O", 0.2453, 0.8854, 0.3361], ["O", 0.7276, 0.164, 0.6294], ["O", 0.4281, 0.5791, 0.6396], ["O", 0.3229, 0.8504, 0.4478], ["O", 0.3264, 0.2713, 0.6224], ["O", 0.0009, 0.8961, 0.5957], ["O", 0.7197, 0.506, 0.7943], ["Ta", 0.1362, 0.8087, 0.7717], ["O", 0.29, 0.4416, 0.5463], ["O", 0.0185, 0.3875, 0.6023], ["Ga", 0.4634, 0.7112, 0.5893], ["O", 0.2527, 0.9806, 0.8042], ["O", 0.2924, 0.304, 0.4663], ["O", 0.7777, 0.7949, 0.4174], ["O", 0.2246, 0.34, 0.7034], ["Ga", 0.6221, 0.3621, 0.3437], ["Ta", 0.4064, 0.4375, 0.6797], ["Ta", 0.3174, 0.0267, 0.4901], ["Ga", 0.0812, 0.1324, 0.3274], ["Ga", 0.8003, 0.1489, 0.4878], ["O", 0.8006, 0.4251, 0.6501], ["Ga", 0.1268, 0.4145, 0.7227], ["O", 0.5049, 0.7891, 0.4068], ["Ta", 0.9263, 0.9769, 0.7995], ["O", 0.4537, 0.5291, 0.7497], ["Ta", 0.3556, 0.3872, 0.4021], ["Ga", 0.8881, 0.6037, 0.6652], ["O", 0.6441, 0.2558, 0.7292], ["O", 0.4183, 0.7293, 0.5187], ["Ga", 0.6166, 0.3054, 0.6634], ["O", 0.7899, 0.8098, 0.8228], ["O", 0.992, 0.7645, 0.3963], ["O", 0.1131, 0.6868, 0.823], ["Ga", 0.7451, 0.64, 0.8429], ["Ta", 0.3268, 0.2884, 0.5458], ["O", 0.8667, 0.9751, 0.7288], ["O", 0.7195, 0.2511, 0.4997], ["O", 0.2931, 0.5218, 0.4204], ["Ta", 0.979, 0.0274, 0.5569], ["O", 0.0217, 0.4874, 0.8986], ["O", 0.0215, 0.2362, 0.2903], ["O", 0.2358, 0.2735, 0.3546], ["Ga", 0.9823, 0.9066, 0.4251], ["Ga", 0.1378, 0.5469, 0.8441], ["Ga", 0.4374, 0.6631, 0.4581], ["O", 0.2824, 0.9247, 0.6395], ["O", 0.9898, 0.7234, 0.2861], ["O", 0.5692, 0.3127, 0.2782], ["Ga", 0.7299, 0.0151, 0.6102], ["O", 0.0952, 0.6272, 0.3874], ["O", 0.1395, 0.5521, 0.4981], ["O", 0.2235, 0.086, 0.5394], ["O", 0.1942, 0.5738, 0.6891], ["O", 0.5669, 0.5764, 0.8614], ["O", 0.7907, 0.297, 0.8242], ["O", 0.3234, 0.3263, 0.8315], ["O", 0.2536, 0.8752, 0.2386], ["O", 0.7004, 0.2998, 0.3921], ["O", 0.8324, 0.7232, 0.6707], ["O", 0.108, 0.2132, 0.559], ["O", 0.1288, 0.0263, 0.6775], ["Ga", 0.1221, 0.505, 0.4246], ["O", 0.3555, 0.6957, 0.3049], ["O", 0.1473, 0.8148, 0.5157], ["O", 0.8797, 0.1063, 0.8187], ["O", 0.8169, 0.0487, 0.5435], ["O", 0.9995, 0.8607, 0.7568], ["Ga", 0.7679, 0.9436, 0.3891], ["Ga", 0.1821, 0.8222, 0.403], ["O", 0.5176, 0.9383, 0.2432], ["Ta", 0.9404, 0.6145, 0.3435], ["O", 0.1854, 0.9833, 0.4342], ["O", 0.6231, 0.7155, 0.564], ["O", 0.0321, 0.6723, 0.7126], ["O", 0.5479, 0.8956, 0.6152], ["Ga", 0.5118, 0.9578, 0.4159], ["O", 0.5207, 0.43, 0.5591], ["Ta", 0.1034, 0.391, 0.5403], ["O", 0.5104, 0.5629, 0.3637], ["Ga", 0.6686, 0.6115, 0.4073], ["O", 0.4807, 0.0959, 0.4404], ["O", 0.6686, 0.8599, 0.3237], ["O", 0.8284, 0.6432, 0.5473], ["O", 0.495, 0.3385, 0.3964], ["O", 0.1179, 0.1112, 0.794], ["O", 0.8743, 0.9944, 0.6286], ["O", 0.7504, 0.552, 0.3562], ["O", 0.8211, 0.0153, 0.2436], ["O", 0.0337, 0.6677, 0.6158], ["O", 0.0853, 0.4076, 0.7948], ["O", 0.4856, 0.225, 0.8255], ["Ga", 0.4514, 0.9888, 0.6087], ["O", 0.0073, 0.9615, 0.8797], ["Ga", 0.9088, 0.2618, 0.7893], ["Ga", 0.1373, 0.8984, 0.2836], ["O", 0.2756, 0.823, 0.7285], ["O", 0.9114, 0.453, 0.3134], ["Ta", 0.6154, 0.2937, 0.457], ["O", 0.3148, 0.5888, 0.8456], ["O", 0.9607, 0.9467, 0.4933], ["O", 0.5448, 0.5875, 0.466], ["O", 0.8633, 0.6567, 0.8937], ["O", 0.6941, 0.0115, 0.4427], ["O", 0.4458, 0.2265, 0.5042], ["O", 0.5194, 0.9864, 0.3419], ["Ta", 0.6587, 0.0178, 0.2895], ["O", 0.98, 0.2813, 0.4896], ["O", 0.2856, 0.7113, 0.598], ["Ta", 0.3028, 0.1642, 0.7935], ["Ga", 0.0061, 0.7573, 0.5604], ["Ga", 0.3046, 0.1071, 0.6571], ["O", 0.9403, 0.2984, 0.7144], ["O", 0.3613, 0.2036, 0.7247], ["Ta", 0.1949, 0.7241, 0.6621], ["Ta", 0.9103, 0.2825, 0.3269], ["O", 0.4823, 0.1571, 0.6306], ["O", 0.6882, 0.4887, 0.4645], ["Ga", 0.2698, 0.7534, 0.5238], ["Ga", 0.3662, 0.8563, 0.2923], ["Ga", 0.496, 0.7103, 0.3404], ["O", 0.4023, 0.9609, 0.5387], ["Ta", 0.4135, 0.5105, 0.8219], ["O", 0.0907, 0.0231, 0.279], ["Ga", 0.877, 0.3136, 0.6494], ["H", 0.8432, 0.9448, 0.2488], ["H", 0.6263, 0.2833, 0.2616], ["H", 0.2994, 0.9323, 0.2088], ["H", 0.9065, 0.1021, 0.2465], ["H", 0.9, 0.5973, 0.8892], ["H", 0.9843, 0.3926, 0.9057], ["H", 0.9571, 0.8823, 0.902], ["H", 0.054, 0.0378, 0.9033]]}, "definitions": "The barrier for holes is the channel's valence edge less the insulator's, and that for electrons is the insulator's conduction edge less the channel's. By our own rule, the glass's valence edge passes over one filled level for every 20 anions, which in oxides usually puts it 0.2 to 0.7 eV under the highest, and with nitrogen can put it further. Its conduction edge passes over up to as many empty levels that are spread over fewer than ten atoms.", "run_times": ["r²SCAN and HSE06 on the channel in our DFT code, 2 runs (3 to 12 atoms): 10 to 58 s each on 16 vCPUs (AMD EPYC).", "melt, quench and vibrations of the glass with PET-MAD, 6 runs (110 atoms): 1,133 to 1,298 s each on 4 vCPUs (Intel Xeon).", "r²SCAN relaxation of the glass in our DFT code, 6 runs (110 atoms): 248 to 396 s each on 16 vCPUs (AMD EPYC, Intel Xeon).", "levels of the glass in our DFT code, once with HSE06 and twice with dielectric-dependent PBE0, 6 runs (110 atoms): 344 to 570 s each on 16 vCPUs (AMD EPYC).", "melt and quench of the film with PET-MAD, 16 runs (140 atoms): 1,173 to 3,253 s each on 4 vCPUs (AMD EPYC, Intel Xeon).", "relaxation of the sheet on the film with PET-MAD and D3, 16 runs (176 atoms): 311 to 1,115 s each on 4 vCPUs (AMD EPYC, Intel Xeon).", "r²SCAN+rVV10 relaxation of the stack in our DFT code, 16 runs (176 atoms): 82 to 268 s each on 16 vCPUs (AMD EPYC, Intel Xeon)."]}